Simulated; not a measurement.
{"formula": "TaBe12", "space_group": "I4/mmm", "property": "optical response and colour of a metal", "method": {"name": "r²SCAN", "program": "dft", "known_error": "In our tests on 21 metals, its reflectance near 633 nm missed the measured one by 4 percentage points in the median, but by 19 to 28 in copper, TiN and AuAl₂, and in an earlier test by 38 in VN."}, "notes": ["The spectrum is that of independent particles, without local fields or spin–orbit coupling. The free electrons' damping isn't calculated, but taken as 0.1 eV. The transitions between bands are smeared by 0.1 eV, and their lifetimes, which would smooth peaks and dips, are left out.", "A reflectance is a flat surface's at normal incidence, and the colour is that of its mirror reflection in daylight. They and ε are means over polarisations. The film is free-standing and has that mean ε, and the sunlight is AM1.5G. The sphere is far smaller than the wavelength, and a value for a range is a mean over photon energy.", "The lowest plasmon is taken as the first energy at which ε₁ rises through zero with an ε₂ under 2, or under 5 if that zero is sharp. The strongest peak of energy loss can lie far higher. Over 8 eV ε₁ often grazes zero, so the plasmon can be many eV wide, and another zero could have counted. Its energy hasn't been tested against measurement."], "values": {"unscreened_plasma_energy_of_free_electrons_eV": 4.86, "least_unscreened_plasma_energy_over_polarisations_eV": 4.39, "polarisation_of_plasmon_and_onset": "along c", "lowest_plasmon_eV": 20.03, "interband_onset_eV": null, "reflectance_percent": {"450 nm": 45, "550 nm": 53, "633 nm": 53, "650 nm": 54}, "permittivity_at_633_nm": {"ε1": 1.1, "ε2": 21}, "interband_ε2": {"0.5 eV": 40, "0.75 eV": 23, "1 eV": 18, "1.25 eV": 22, "1.5 eV": 24, "2 eV": 20, "3 eV": 14, "5 eV": 12}, "colour_CIELAB": {"L*": 77, "a*": -2, "b*": 7, "C*": 7}, "sunlight_absorbed_by_an_opaque_piece_percent": 44, "daylight_through_a_10_nm_film_percent": 24, "width_of_hyperbolic_range_eV": 0.0, "absorption_of_a_small_sphere_in_water_um2_per_um3": {"400 to 700 nm": 15, "700 to 1350 nm": 5.8}, "mean_interband_ε2_from_800_to_2500_nm": 23}, "structure": {"cell": {"a": 7.3, "c": 4.198}, "sites": [["Ta", "2a", 0, 0, 0], ["Be", "8f", 0.25, 0.25, 0.25], ["Be", "8i", 0.3519, 0, 0], ["Be", "8j", 0.2842, 0.5, 0]], "relaxed_in": "r²SCAN", "starting_structure": "a calculated one from the Materials Project"}, "ground_state": {"method": "r²SCAN", "program": "dft", "energy_above_hull_meV_per_atom": 0, "magnetic_order": "none"}, "notes_on_the_results": {"notes": ["The free electrons' plasma energy is 4.86 eV (4.4 across c and 5.7 along c). The plasmon is given for light polarised along c, where the crystal conducts best. That polarisation's ε₁ first rises through zero at 1.19 eV, but with an ε₂ of 23 that is too damped to count as a plasmon. The lowest zero that is sharp, or has little loss, is the plasmon at 20.03 eV.", "Up to 8 eV, the mean ε₂ of the transitions between bands has a local peak of 24 at 1.4 eV. For light polarised along c, the ε₂ of the transitions between bands is already over 1 at 0.3 eV, the lowest energy that is looked at, so no onset is given. A clear window, in which it stays under 1 just above the plasmon, is looked for only where the plasmon lies under 5 eV.", "At 633 nm, by axis, ε is 2.1 + 21i across c and −0.74 + 19i along c.", "The absorption of a small sphere of it in water has no strong, clear peak between 0.5 and 5 eV, but rises to 45 μm² per μm³ by 5 eV. The sphere's plasmon needs ε₁ near −3.5 and a small ε₂.", "From 2.91 eV to 4.66 eV, ε₁ is negative for one polarisation and positive for another, and that is the widest of several such stretches. But to count as hyperbolic it has to be larger in size than ε₂ in both, and no such range is 0.05 eV wide. Within that stretch it comes nearest at 3.80 eV, where ε is 2.8 + 13i across c and −1.9 + 13i along c."]}, "run_times": {"this_property": ["r²SCAN single point with independent-particle optics (13 atoms, 648 k-points, 46 empty bands): 2.8 min on 4 vCPUs (AMD EPYC)."]}}